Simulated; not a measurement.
{"formula": "Ba2HfO4", "space_group": "I4/mmm", "property": "point defect", "of": {"defect": "Hf vacancy"}, "method": {"name": "r²SCAN supercell at one k-point, searched from several starting structures in PBEsol, corrected for its size, and set against HSE06's band edges", "program": "VASP 6.6.1, with our DFT code for the band edges and the permittivity, and pydefect 0.10.1 for the correction", "known_error": "This sort of defect wasn't checked systematically, but donors' levels deeper than 0.1 eV were 0.4 eV from measured ones on average, and anion vacancies' 0.6 eV; formation energies were 0.5 eV off for Schottky and Frenkel pairs, nearly all in halides, and a like calculation of neutral oxygen vacancies was 0.8 eV off."}, "notes": ["Charges from +2 to −4 were calculated, in a supercell of 63 atoms whose images lie 11.1 Å apart. There, at one mean-value k-point, away from Γ, VASP relaxed 49 defect structures with PBEsol, and then, with r²SCAN, the best at each charge that the defect held. A relaxation stops, often at its first step in the second functional, once it is predicted to gain under 4 meV more in the first or 8 meV in the second, and that gain is counted. One that runs out of steps may have up to 50 meV left. The size correction (after Kumagai and Oba) uses a static permittivity of 19 to 34 by axis.", "At a charge of −2 or above, the vacancy's holes can bond the anions around it in many ways. So further starting structures brought those anions together, or moved one towards the empty site. The most promising new structures, if any, were also relaxed in r²SCAN, and count where it finds them clearly lower. A still lower one isn't ruled out.", "Only the nearest neighbours are listed, so longer bonds may be left out.", "The remaining notes are on the crystal's structure and ground state.", "The gap in r²SCAN is typically 20 to 30% too narrow, by our tests."], "caution": "Some of these results are doubtful; see the notes after them.", "values": {"stable_charges": null, "transition_levels": null, "formation_energy_with_fermi_level_at_valence_band_top_eV": null, "formation_energy_with_fermi_level_in_mid_gap_eV": null}, "structure": {"cell": {"a": 4.166, "c": 13.482}, "sites": [["Ba", "4e", 0, 0, 0.3524], ["Hf", "2a", 0, 0, 0], ["O", "4c", 0, 0.5, 0], ["O", "4e", 0, 0, 0.1561]], "relaxed_in": "r²SCAN", "starting_structure": "a calculated one from the Materials Project"}, "ground_state": {"method": "r²SCAN", "program": "our DFT code", "energy_above_hull_meV_per_atom": 0, "magnetic_order": "none"}, "notes_on_the_results": {"notes": ["The band edges are HSE06's, by our DFT code, 4.9 eV apart. Aligned by the mean electrostatic potential, HSE06's valence-band top lies 0.73 eV below r²SCAN's, and its conduction-band bottom 0.28 eV above r²SCAN's, whose gap is 3.84 eV with the supercell's settings. These values leave out spin–orbit coupling, which hardly changes the ground state's gap. Unless it is said below, a deep level stays put while those edges move, so its depth changes by that edge's shift.", "The defect's levels aren't settled, since at a charge of −1 a run didn't finish or didn't settle.", "The study goes on without counting those runs of the defect, so none of the numbers below is settled. That leaves no calculated state at a charge of −1, though one there may be stable. It may lie far lower, so any formation energy below may be far too high, and any charge beyond those that were calculated is a guess. As the Fermi level rises through the gap, the defect's charge goes from +2 to 0, then −3, then −4. (+2/0) isn't settled: at a charge of +1, its electron might trap itself in so polar a crystal, and no distortion that would trap it was calculated. Whatever that state's energy, the charges +2 and 0 cross 0.99 eV above the valence-band top and 3.86 eV below the conduction-band bottom. The charge of 0 may not be stable at all, since the state at a charge of +1 may lie lower. (0/−3) isn't settled: at a charge of −1, a state that holds its hole may be missing. The charge of 0 may not be stable at all, since the state at a charge of −1 may lie lower. (−3/−4) lies 2.07 eV above the valence-band top and 2.78 eV below the conduction-band bottom: its hole traps itself on a single O (one with 5 Ba neighbours). That comes from the closed shell's own orbital, counted from the band edge, which avoids the self-interaction that spreads such a carrier. This level moves with that edge, so HSE06's shift is no part of its depth.", "At a charge of −4, its 6 nearest O (at first 2.09 Å away) move by 0.1 to 0.4 Å outwards. At a charge of 0, one O atom nearby moves 1.8 Å, into the empty site, and then has 2 O at 1.47 to 1.51 Å. At a charge of +2, one O atom nearby moves 1.8 Å, and then has 2 O at 1.48 Å, while one other O atom moves 1.2 Å, and 5 atoms have between them formed 3 O–O bonds of 1.47 to 1.51 Å. At a charge of −3 the defect has the trapped hole. 78% of its orbital is on one O, with 12% on one Ba nearby. The O's 5 bonds to Ba, of 2.42 to 2.75 Å, lengthen by between 0.00 and 0.16 Å.", "Formation energy, not settled: 1.86 eV with the Fermi level in mid-gap (3.60 eV at the valence-band top and −7.85 eV at the conduction-band bottom), under the conditions of growth that favour the defect most, with a chemical potential, counted from the element at 0 K, of −10.71 eV for Hf, in equilibrium with O₂ gas at 1000 K and 1 bar and solid BaO from the Materials Project. Under the conditions that favour it least, it costs 9.38 eV more. Where the energy is below zero, the defect would form until it had moved the Fermi level.", "At a charge of −3 the defect can capture an electron from the conduction-band bottom, which frees 2.78 eV. Its luminescence isn't settled, since its levels aren't, so these numbers are only for information. The atoms then move, by 4.4 amu^½ Å in mass-weighted distance, and give 0.82 eV to phonons, so the emission peaks at 1.96 eV. Of that relaxation, 0.26 eV is the correction for the cell's size, mostly for the ions' polarisation beyond it. The motion and its forces are only those within the cell. By the forces that set off that motion, the phonons' mean energy is 34 meV, and so the Huang–Rhys factor is 24. That makes the band 0.39 eV wide at half its height in the cold, and 0.52 eV at 300 K. The two states' parabolas cross 1.2 eV up, which is the classical barrier to capture without light. Any error in HSE06's gap passes into these energies.", "These further numbers aren't settled. A state at a charge of +1 isn't counted, since this method can't put a further, loosely held hole on the same footing as the trapped first one. If it is counted, then by r²SCAN's own states, at +2, +1, 0, −2, −3 and −4, without the trapped one, (+2/+1) lies 0.67 eV above the valence-band top, (+1/0) lies 1.31 eV above the valence-band top and (0/−3) lies 1.42 eV above the valence-band top. With a calculated band mass of 1.5 free-electron masses, a hydrogen-like model would bind the hole at a charge of −1 by roughly 0.1 eV."]}, "run_times": {"this_property": ["Our DFT code, r²SCAN single point (7 atoms, 72 k-points): 5 s on 4 vCPUs (AMD EPYC).", "Our DFT code, HSE06 single point with band energies (7 atoms, 75 k-points, bands at 6 k-points): 46 s on 16 vCPUs (AMD EPYC).", "Our DFT code, r²SCAN single point with band energies (7 atoms, 147 k-points, bands at 4 k-points): 6 s on 4 vCPUs (AMD EPYC).", "Our DFT code, r²SCAN DFPT Γ-point phonons, permittivity and Born charges with their ground state (7 atoms, 72 k-points, further k-points of its own for the field's response): 35 s on 4 vCPUs (AMD EPYC).", "pydefect, finite-size charge corrections, 47 runs: 1 to 6 s each on 4 vCPUs, summing to 2.1 min.", "Its runs, timed or not, include those on the perfect crystal, and any on an element, but not those behind its hull of competing phases."]}}